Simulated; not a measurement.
{"formula": "TmCo2B2C", "space_group": "I4/mmm", "property": "magnetic ground state among collinear orders", "method": {"name": "r²SCAN", "program": "our DFT code", "known_error": "On metals of V to Ni other than oxides and halides in our tests, it told rightly whether a magnet has a net moment or is an antiferromagnet in 82 of 96, made strong magnets' net moments 14% too large on average, and gave moments to 13 of 22 that have no magnetic order. Its competing phases and elements may have used one too. Put on one zero, their energies agreed within 0.13 meV per atom in nine of ten, but about one magnetic run in fifty ended in another state."}, "notes": ["The moments are spins alone, and a site's is that within a sphere whose radius is about 0.4 of its atom's shortest bond.", "Tm is calculated as trivalent, with its 4f electrons held in the core, so their moment and levels are left out. Its PAW file is pslibrary's, regenerated with an added f projector that was set by agreement with VASP.", "r²SCAN puts the magnetic metals Cr, Fe and Co too low in energy beside many of their compounds, so one that has been made can seem unstable, most of all where that element is among its competing phases.", "r²SCAN can give a metal moments that are too large, or that the real one lacks, and can choose the wrong order."], "caution": "Some of these results are doubtful; see the notes after them.", "values": {"magnetic_order_without_4f_moments": "antiferromagnetic", "kind_of_order_is_decided_in_this_method": true, "net_moment_without_4f_moments_μB_per_formula_unit": 0.0, "site_moments_without_4f_moments_μB": {"Co": [0.98, -0.98], "B": [0.04, -0.04]}, "list_of_orders": [{"order": "the ground state's order (spins opposed in none of the Co–Co pairs at 2.43 Å and all at 5.28 Å)", "energy_meV_per_magnetic_atom": -30}, {"order": "spins opposed in 1/4 of the Co–Co pairs at 2.43 Å and none at 5.28 Å (0.7 μB on Co)", "energy_meV_per_magnetic_atom": -0.7}, {"order": "parallel spins (0.6 μB on Co)", "energy_meV_per_magnetic_atom": 0}, {"order": "spins opposed in half of the Co–Co pairs at 2.43 Å and none at 5.28 Å (0.7 μB on Co)", "energy_meV_per_magnetic_atom": 4.0}]}, "structure": {"cell": {"a": 3.442, "c": 10.607}, "sites": [["Tm", "2a", 0, 0, 0], ["Co", "4d", 0, 0.5, 0.25], ["B", "4e", 0, 0, 0.3588], ["C", "2b", 0, 0, 0.5]], "relaxed_in": "r²SCAN", "starting_structure": "a calculated one from the Materials Project"}, "measured": ["The measured magnetic order of its Tm atoms is ferromagnetic, at 0.45 K, by neutron diffraction, on a polycrystal (ElMassalami et al., arXiv:0812.4327, 2008). The calculation holds the 4f electrons of Tm in the core, and so leaves out their moments.", "A real order can be non-collinear, or repeat over a longer distance than any of the few arrangements that are calculated."], "ground_state": {"method": "r²SCAN", "program": "our DFT code", "energy_above_hull_meV_per_atom": 22}, "notes_on_the_results": {"notes": ["By their coarse meshes of k-points, the list's energies can be several meV off.", "Spins are parallel out to 4.87 Å, and opposed in all of the Co–Co pairs at 5.30 Å and in none at 5.44 Å. The spins form alternating (001) layers, 5.3 Å apart.", "This is the lowest state found from ten collinear starts. The list's distances and energies, per Co, are from rougher runs with fewer k-points, on the structure relaxed from parallel spins. With the two compared states relaxed and with the full k-points, this state lies 31 meV per Co below parallel spins. The list leaves out further states, from +12.1 up."]}}